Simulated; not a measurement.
{"formula": "CaFe5O7", "space_group": "P2_1/m", "property": "altermagnetism and spin splitting", "method": {"name": "r²SCAN+U (U = 2.5 eV on Fe)", "program": "dft", "known_error": "Its classing of a given order agreed with a second analysis for all 137 antiferromagnets in our tests, and r²SCAN overstated the largest splitting by 40% in the one metal that we set against photoemission (Yang et al., arXiv:2405.12575)."}, "notes": ["In the calculated order, spins are opposed in all of the Fe4–Fe5 pairs at 3.03 Å and in none of the Fe1–Fe2 pairs at 3.04 Å. An element's sites are numbered as they come in the structure. The real crystal's pattern can be another.", "The splittings leave out spin–orbit coupling, and are between each band and the same band of the other spin at its k-point. A mean splitting is over a mesh of 251 k-points that is skewed to keep off the planes where symmetry allows no splitting. Bands are paired in order of energy, which understates a splitting where they cross.", "The remaining notes are on the crystal's structure and ground state.", "In our tests on oxides, the gap in r²SCAN with a U missed measured ones by 0.5 eV on average, and was about as often too wide as too narrow.", "r²SCAN+U can choose the wrong magnetic order, or give one to a crystal that really has none."], "caution": "The crystal's structure or ground state is in some doubt; see the notes after the results.", "values": {"is_altermagnet": true, "largest_spin_moment_within_a_sphere_μB": 3.96, "wave_type": "d", "mean_splitting_in_the_top_1_eV_of_filled_states_eV": 0.0, "mean_splitting_in_the_bottom_1_eV_of_empty_states_eV": 0.0, "largest_splitting_in_those_filled_states_eV": 0.003, "is_clearly_below_other_sorts_of_order": true, "best_other_order_less_best_altermagnet_meV_per_magnetic_atom": 10}, "structure": {"cell": {"a": 5.326, "b": 18.02, "c": 6.077, "beta": 106.57}, "sites": [["Ca", "2e", 0.4109, 0.25, 0.1024], ["Ca", "2e", 0.4341, 0.25, 0.6085], ["Fe", "2a", 0, 0, 0], ["Fe", "2c", 0, 0, 0.5], ["Fe", "4f", 0.0841, 0.6548, 0.7697], ["Fe", "4f", 0.0787, 0.6561, 0.2706], ["Fe", "4f", 0.4456, 0.0767, 0.8614], ["Fe", "4f", 0.4501, 0.075, 0.362], ["O", "2e", 0.0776, 0.25, 0.2723], ["O", "2e", 0.0976, 0.25, 0.7685], ["O", "4f", 0.1452, 0.1037, 0.0509], ["O", "4f", 0.1497, 0.1035, 0.5229], ["O", "4f", 0.2612, 0.5241, 0.8149], ["O", "4f", 0.2594, 0.529, 0.3151], ["O", "4f", 0.3552, 0.6677, 0.6025], ["O", "4f", 0.3565, 0.6679, 0.0757]], "relaxed_in": "r²SCAN+U (U = 2.5 eV on Fe)", "starting_structure": "a calculated one from the Materials Project"}, "ground_state": {"method": "r²SCAN+U", "program": "dft", "energy_above_hull_meV_per_atom": 18, "magnetic_order": "antiferromagnetic"}, "notes_on_the_results": {"notes": ["It is an altermagnet, of d-wave type. No translation or inversion takes one spin's atoms to the other's, but a twofold screw rotation does. So the two spins' bands are split, with a sign that changes across two surfaces through Γ. Of the orders that were searched, the best that isn't an altermagnet lies 10 meV per Fe higher. That compares the best order of each sort on the structure and k-points of the search's rougher runs, and so leaves out what each gains by relaxing. An order that alternates from cell to cell is no altermagnet. For each of the 7 distinct ways to double the cell, the one that is most like this order was also run, with no atom moved from this order's own relaxed structure. The lowest of those, which alternates across the (010) planes, lies 10 meV per Fe higher. The energy that is given for the best other order counts the lowest of the doubled cells too.", "The remaining notes are on the crystal's structure and ground state.", "Another structure of this formula, one from the Materials Project in space group P2_1/m too but with its atoms arranged differently, lies 10 meV per atom below the crystal.", "The lowest calculated mixture of competing phases rests on the fitted energy of Fe, with which that metal's compounds are usually off by 0.1 eV for each of its atoms, and seldom by over 0.3. Alloys and other metal-rich compounds of Fe are left out in r²SCAN+U, and one of them might lower the mixture."]}, "run_times": {"this_property": ["r²SCAN+U single point with band energies (52 atoms, 84 k-points, bands at 125 k-points, spin-polarised): 8.1 min on 16 vCPUs (Intel Xeon).", "r²SCAN+U single point, 8 runs (spin-polarised): from 87 s (52 atoms, 80 k-points) to 8.7 min (104 atoms, 40 k-points) on 16 vCPUs, summing to 39 min.", "Together these used 13 vCPU-hours."]}}